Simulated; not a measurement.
{"formula": "Ca3Pt7Al2", "space_group": "R-3m", "property": "surface energy and work function", "of": {"face": "(0 1 -1 2)", "termination": "Pt2Al, with Ca at 0.27 Å beneath it as cut"}, "method": {"name": "r²SCAN on a slab", "program": "dft", "known_error": "In our r²SCAN tests, work functions were 0.2 eV too low on average and up to 0.7 (37 faces of 16 crystals), and five elements' mean surface energies within 21% of measurement; compounds' are untested."}, "notes": ["The surface stress is rough: in our test on one face of a metal, it went from 0.8 to 1.9 N/m with the mesh and the thickness.", "The slab is bare and stoichiometric. A learned potential (PET-OMat) chose its cut and starting positions, from which r²SCAN relaxed it. A reconstruction may have been missed, and no other thickness was tried.", "The values leave out spin–orbit coupling."], "structure": {"cell": {"a": 5.528, "c": 24.8}, "sites": [["Ca", "3a", 0, 0, 0], ["Ca", "6c", 0, 0, 0.1401], ["Pt", "3b", 0, 0, 0.5], ["Pt", "18h", 0.166, 0.834, 0.2558], ["Al", "6c", 0, 0, 0.3338]], "relaxed_in": "r²SCAN", "starting_structure": "a guess, made by putting other elements into another crystal's structure, and relaxing or resizing it with learned potentials", "slab": {"atoms": 36, "thickness_A": 13.4, "surface_cell": {"a": 5.53, "b": 8.86, "gamma": 90.0}}}, "values": {"surface_energy_J_per_m2": 1.45, "work_function_eV": 3.96, "tensile_surface_stress_averaged_over_directions_N_per_m": 1.7, "outer_atoms_move_out_from_slab_middle_A": {"Al": 0.06, "Pt": -0.22}}, "ground_state": {"method": "r²SCAN", "program": "dft", "energy_above_hull_meV_per_atom": 5, "magnetic_order": "none"}, "notes_on_the_results": {"notes": ["The cut breaks 24.5 Ca–Pt (3.17 to 3.37 Å), 8.2 Pt–Al (2.50 Å), 8.2 Pt–Pt (2.75 Å), 4.1 Ca–Al (3.19 Å) and 4.1 Ca–Ca (3.45 Å) bonds per nm², for the two new faces together."]}, "run_times": {"this_property": ["The learned potential PET-OMat, first guess at the structure, which DFT may not use (12 atoms): 7 s on 4 vCPUs (AMD EPYC).", "The learned potential PET-OMat, screening and relaxations of candidate slabs, 3 runs (at most 112 atoms): from 69 s (1 face) to 5.0 min (13 faces) on 16 vCPUs (AMD EPYC), summing to 7.5 min.", "r²SCAN relaxation in a fixed cell, 5 runs (cell with vacuum): from 34 s (24 atoms, 49 k-points, 6 steps) to 4.1 min (72 atoms, 20 k-points, 5 steps) on 16 vCPUs, summing to 10 min.", "r²SCAN single point, 10 runs: from 16 s (24 atoms, 100 k-points, cell with vacuum) to 5.2 min (24 atoms, 490 k-points) on 16 vCPUs, summing to 17 min.", "Together these used 9.4 vCPU-hours.", "These runs were for 5 cuts of its faces together."]}}